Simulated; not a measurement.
{"formula": "CaYCuSe2S", "space_group": "Cmcm", "property": "dielectric response", "method": {"name": "r²SCAN perturbation theory, at 0 K", "program": "dft", "known_error": "In our tests against measurements, in r²SCAN, electronic permittivities over 5, in transition metals' compounds, were typically 16% too high (12 crystals), and static ones under 20 in those compounds were 13% off (10, mostly measured at room temperature)."}, "notes": ["In our tests on crystals that have gaps under 1.5 eV and no Pb or Bi, the electronic permittivity was up to 40% off.", "Our six compounds of Cu had electronic permittivities 15 to 38% too high.", "The indices and the reflectance, at normal incidence, hold well below the gap and above the vibrations, and the polarisability is by Clausius and Mossotti's relation. A single permittivity is a mean over directions, and the single index and the reflectance follow from the mean electronic permittivity. The principal indices are listed lowest first, and the birefringence is their spread.", "Tensors have x along a and y in the plane of a and b, and a Born tensor is that of the atom at its site's listed position, with a row for each direction of the field.", "The listed frequencies are harmonic, at Γ and transverse, with each degenerate set given once. Stability away from Γ wasn't calculated.", "The remaining notes are on the crystal's structure and ground state.", "r²SCAN puts Cu's and Ag's filled d levels too high, so such a compound's gap is typically 0.6 to 1.1 eV too narrow, and can close."], "caution": "Some of these results are doubtful; see the notes after them.", "structure": {"cell": {"a": 3.955, "b": 12.994, "c": 10.314}, "sites": [["Ca", "4c", 0, 0.2578, 0.25], ["Y", "4a", 0, 0, 0], ["Cu", "4c", 0, 0.5211, 0.25], ["Se", "8f", 0, 0.3546, 0.5721], ["S", "4c", 0, 0.92, 0.25]], "relaxed_in": "r²SCAN", "starting_structure": "a calculated one from the Open Quantum Materials Database"}, "values": {"static_permittivity": 16.8, "electronic_permittivity": 7.01, "ionic_permittivity": 9.79, "refractive_index": 2.65, "principal_refractive_indices": [2.574, 2.67, 2.698], "birefringence": 0.124, "reflectance_below_the_gap": 0.204, "electronic_polarisability_Å3_per_formula_unit": 21.1, "static_permittivity_tensor": [[15.5, 0, 0], [0, 14.3, 0], [0, 0, 20.6]], "electronic_permittivity_tensor": [[7.28, 0, 0], [0, 6.63, 0], [0, 0, 7.13]], "born_charges_e": [{"site": "Ca", "mean": 2.88, "tensor": [[2.69, 0, 0], [0, 3.33, 0], [0, 0, 2.61]]}, {"site": "Y", "mean": 3.73, "tensor": [[4.33, 0, 0], [0, 2.57, 0.47], [0, 0.47, 4.3]]}, {"site": "Cu", "mean": 0.38, "tensor": [[0.4, 0, 0], [0, 0.47, 0], [0, 0, 0.27]]}, {"site": "Se", "mean": -2.3, "tensor": [[-2.63, 0, 0], [0, -2.16, 0.32], [0, 0.48, -2.1]]}, {"site": "S", "mean": -2.4, "tensor": [[-2.17, 0, 0], [0, -2.05, 0], [0, 0, -2.98]]}], "infrared_active_frequencies_cm-1": [64, 85, 100, 109, 117, 131, 145, 155, 158, 166, 204, 204, 220, 229, 237, 249], "permittivity_that_each_adds": [0.56, 0.0, 0.29, 1.63, 0.59, 0.05, 0.56, 1.04, 0.89, 2.14, 0.09, 0.14, 0.28, 0.55, 0.72, 0.26], "other_optical_frequencies_cm-1": [66, 77, 81, 82, 110, 111, 134, 141, 153, 158, 165, 175, 190, 192, 228, 250, 273], "highest_polar_longitudinal_frequency_cm-1": 289}, "ground_state": {"method": "r²SCAN", "program": "dft", "energy_above_hull_meV_per_atom": 1, "magnetic_order": "none"}, "notes_on_the_results": {"notes": ["The k-mesh may be coarse for the vibrations. It wasn't refined further, since a small error in their forces would change the static permittivity by under 4%.", "Of the 9.79 that the ions add to the mean permittivity, 2.14 comes from the vibration at 166 cm⁻¹ (kinetic energy 43% Y, 42% Se and 13% Ca), 1.63 from that at 109 cm⁻¹ (42% Y, 20% Cu, 19% Se and 14% Ca) and 1.04 from that at 155 cm⁻¹ (42% Ca, 32% Se, 16% Cu and 10% Y). The lowest vibration that adds 0.1 or more is at 64 cm⁻¹ (39% Se, 31% Y and 24% Ca), and adds 0.56. The polar vibrations' mean frequency, weighted by what each adds and taken over inverse squares, is 131 cm⁻¹.", "The lowest optical vibration's kinetic energy is 39% Se, 31% Y and 24% Ca, and the highest one's 94% S.", "The structure's symmetry forbids piezoelectricity."]}, "run_times": {"this_property": ["r²SCAN DFPT Γ-point phonons, permittivity and Born charges with their ground state (12 atoms, 81 k-points, further k-points of its own for the field's response): 71 s on 16 vCPUs (AMD EPYC)."]}}